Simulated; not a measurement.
{"formula": "Ba6Y3Cu9O20", "space_group": "P-1", "property": "Bader charges", "method": {"name": "r²SCAN, with Bader's analysis of the density", "program": "our DFT code", "known_error": "In our tests on over 100 crystals, our DFT code's and VASP's mean charges of an element differed by 0.01 e in the median, and by about 0.3 e at most, in perchlorates, where our DFT code's match a calculation with all the electrons."}, "notes": ["Sites are numbered by element in the order of the structure's list, and are given only where an element's atoms differ by 0.05 e or more.", "A Bader charge is not an oxidation state: in a salt it's usually smaller, and in an alloy it also counts how the atoms share the space.", "Our own script averages the atoms' charges, and gives any maximum of the density on a bond between two like atoms of a non-metal or metalloid to those atoms.", "Electrons between the atoms, as in an electride, count as an atom's unless the density has a maximum there.", "The remaining notes are on the crystal's structure and ground state.", "r²SCAN binds monovalent Cu in oxides too weakly against divalent Cu and the metal, by about 0.1 eV for each Cu atom in our test against measurement. So it makes Cu₂O unstable against CuO and Cu, though the real one is stable.", "Without a U, r²SCAN can turn an insulating oxide or halide with moments into a metal.", "r²SCAN can give a metal moments that are too large, or that the real one lacks, and can choose the wrong order."], "values": {"mean_charges_e": {"Ba": 1.55, "Y": 2.24, "Cu": 1.03, "O": -1.27}, "charges_of_unlike_sites_e": {"Cu1": 1.05, "Cu2": 1.1, "Cu3": 1.09, "Cu4": 0.85, "Cu5": 1.09, "O1": -1.29, "O2": -1.25, "O3": -1.29, "O4": -1.29, "O5": -1.27, "O6": -1.29, "O7": -1.14, "O8": -1.27, "O9": -1.29, "O10": -1.29}, "mean_basin_volumes_Å3": {"Ba": 22.6, "Y": 11.9, "Cu": 11.4, "O": 12.5}}, "structure": {"cell": {"a": 5.458, "b": 8.583, "c": 12.36, "alpha": 74.02, "beta": 77.49, "gamma": 72.55}, "sites": [["Ba", "2i", 0.1105, 0.1085, 0.6913], ["Ba", "2i", 0.238, 0.2365, 0.308], ["Ba", "2i", 0.4385, 0.4384, 0.6843], ["Y", "1a", 0, 0, 0], ["Y", "2i", 0.334, 0.334, 0.9982], ["Cu", "1g", 0, 0.5, 0.5], ["Cu", "2i", 0.12, 0.62, 0.1399], ["Cu", "2i", 0.2103, 0.7129, 0.8627], ["Cu", "2i", 0.3548, 0.8222, 0.5002], ["Cu", "2i", 0.452, 0.9549, 0.1376], ["O", "2i", 0.0396, 0.5402, 0.8791], ["O", "2i", 0.053, 0.5527, 0.3419], ["O", "2i", 0.1271, 0.1271, 0.1196], ["O", "2i", 0.2097, 0.2072, 0.8762], ["O", "2i", 0.2573, 0.7926, 0.6516], ["O", "2i", 0.2919, 0.7931, 0.1211], ["O", "2i", 0.3225, 0.3345, 0.5001], ["O", "2i", 0.3575, 0.8942, 0.3489], ["O", "2i", 0.3734, 0.8738, 0.8788], ["O", "2i", 0.4606, 0.4583, 0.1224]], "relaxed_in": "r²SCAN", "starting_structure": "a calculated one from the Materials Project"}, "ground_state": {"method": "r²SCAN", "program": "our DFT code", "energy_above_hull_meV_per_atom": 12, "magnetic_order": "ferrimagnetic"}, "notes_on_the_results": {"notes": ["The remaining notes are on the crystal's structure and ground state.", "Another structure of this formula, one from OQMD in space group Pmmm, lies 7 meV per atom below the crystal."]}, "run_times": {"this_property": ["Our DFT code, r²SCAN single point with Bader charges (76 atoms, 96 k-points, spin-polarised): 23 min on 32 vCPUs (Intel Xeon)."]}}